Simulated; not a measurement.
{"formula": "Ba3InSe4Br", "space_group": "I4/mcm", "property": "point defect", "of": {"defect": "Mg on In's site"}, "method": {"name": "HSE06 supercell at one k-point, with the atoms held where r²SCAN+rVV10 left them after a search in PBEsol, and corrected for its size", "program": "VASP 6.6.1, with our DFT code for the band gap and the permittivities, and pydefect 0.10.1 for the correction", "known_error": "Only two deep acceptors' levels were checked, which were 0.06 and 0.13 eV deeper than measured; it binds localised holes less deeply than our study in r²SCAN, by up to 2 eV in the widest gaps."}, "notes": ["Charges from +1 to −1 were calculated, in a supercell of 54 atoms whose images lie 9.7 Å apart. There, at one mean-value k-point, away from Γ, VASP relaxed nine defect structures with PBEsol, and then, with r²SCAN+rVV10, the best at each charge that the defect held. A relaxation stops, often at its first step in the second functional, once it is predicted to gain under 4 meV more in the first or 8 meV in the second, and that gain is counted. One that runs out of steps may have up to 50 meV left. The size correction (after Kumagai and Oba) uses a static permittivity of 16 to 20 by axis.", "This Mg has no valence electron left to give once the defect's charge is −1, so at +1 the further holes are on the host's atoms. Only the nearest neighbours are listed, so longer bonds may be left out.", "The remaining notes are on the crystal's structure and ground state.", "The gap in r²SCAN+rVV10 is typically 20 to 30% too narrow, by our tests."], "caution": "Some of these results are doubtful; see the notes after them.", "values": {"host_band_gap_eV": 3.15, "stable_charges": [1, -1], "transition_levels": [{"charges": "+1/-1", "above_valence_band_eV": 0.76, "below_conduction_band_eV": 2.39}]}, "structure": {"cell": {"a": 8.663, "c": 14.992}, "sites": [["Ba", "4a", 0, 0, 0.25], ["Ba", "8h", 0.1506, 0.6506, 0], ["In", "4b", 0, 0.5, 0.25], ["Se", "16l", 0.1614, 0.6614, 0.3578], ["Br", "4c", 0, 0, 0]], "relaxed_in": "r²SCAN+rVV10", "starting_structure": "a calculated one from the Open Quantum Materials Database"}, "ground_state": {"method": "r²SCAN+rVV10", "program": "our DFT code", "energy_above_hull_meV_per_atom": 0, "magnetic_order": "none"}, "notes_on_the_results": {"notes": ["VASP then ran HSE06 on four of the defect's structures and on the perfect cell, with the atoms held. Those are the states that were stable in r²SCAN or might become so, and the hybrid hasn't tested any other charge. The valence-band top is the perfect cell's highest level, moved by r²SCAN's step from its k-point to the true top, and the gap of 3.1 eV is HSE06's by our DFT code.", "As the Fermi level rises through the gap, the defect's charge goes from +1 to −1. (+1/−1) lies 0.76 eV above the valence-band top and 2.39 eV below the conduction-band bottom. It takes more than one electron at once (negative U), and there the charge 0 lies 0.30 eV higher.", "Counting from the valence-band top, the study from r²SCAN+rVV10's energies, in the same gap, has (+1/0) at 0.57 eV; (0/−1) at 0.67 eV. That study's energy at a charge of 0 isn't plain r²SCAN's, whose self-interaction tends to spread a carrier. The trapped hole's energy is taken from its orbital, as calculated in the same structure without that carrier.", "At a charge of −1, it has 4 Se at 2.52 Å, where In had 4 Se at 2.55 Å. At a charge of +1, it has 4 Se at 2.48 to 2.64 Å, where In had 4 Se at 2.55 Å, and 2 Se atoms have moved 0.7 to 0.8 Å off their sites, and two Se have formed a bond of 2.39 Å.", "With self-interaction taken out, the study in r²SCAN traps a hole 0.67 eV from the valence-band top, at a charge of 0. Methods can differ by half an eV or more on such a carrier, even on one structure.", "HSE06 often makes so wide a gap too narrow, by a few tenths of an eV or, in the widest, by over 2 eV, so levels may lie further from one edge or both than is given, and one just inside the true gap may be missed."]}, "run_times": {"this_property": ["Our DFT code, r²SCAN single point, 2 runs (18 atoms): 13 s (16 k-points) and 21 s (75 k-points) on 4 vCPUs (AMD EPYC).", "Our DFT code, r²SCAN single point with band energies (18 atoms, 16 k-points, bands at 37 k-points): 15 s on 16 vCPUs (AMD EPYC).", "Our DFT code, r²SCAN single point with band energies, 2 runs (18 atoms, 16 k-points): 19 s (bands at 6 k-points) and 26 s (bands at 13 k-points) on 4 vCPUs (AMD EPYC).", "Our DFT code, HSE06 single point with band energies (18 atoms, 16 k-points, bands at 2 k-points): 2.0 min on 16 vCPUs (Intel Xeon).", "Our DFT code, r²SCAN single point with band energies (18 atoms, 32 k-points, bands at 4 k-points): 9 s on 4 vCPUs (AMD EPYC).", "Our DFT code, r²SCAN DFPT Γ-point phonons, permittivity and Born charges with their ground state (18 atoms, 32 k-points, further k-points of its own for the field's response): 92 s on 16 vCPUs (Intel Xeon).", "pydefect, finite-size charge corrections, 16 runs: 2 to 4 s each on 4 vCPUs (AMD EPYC), summing to 42 s.", "Its runs, timed or not, include those on the perfect crystal, and the semilocal search for the defect's structures."]}}